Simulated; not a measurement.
{"formula": "CaSc2In2", "space_group": "P4/mbm", "property": "electric field gradients and quadrupole couplings", "method": {"name": "r²SCAN", "program": "dft", "known_error": "In our tests on 74 crystals, none a known magnet or with a U, 83 quadrupole couplings lay typically 10% from the measured ones, but small ones can be far off, and in four salts with nearly degenerate d orbitals Fe's Mössbauer splittings were mostly 1.6 to 3 times too large."}, "notes": ["The gradients are for atoms at rest. Vzz is the tensor's principal value of largest size. A coupling is the size of eQVzz/h, for the isotope's tabulated quadrupole moment Q (Stone, IAEA, INDC(NDS)-0833, 2021).", "Spin–orbit coupling is left out, which can move the gradients at and beside In. In our tests it moved some heavy elements' by next to nothing, and Bi's in Bi₂Se₃ by over half.", "The gradients are those of the magnetic state, whose order, uneven filling of the orbitals or slight distortion can give a site a gradient or an asymmetry that the structure's symmetry forbids. Where it makes a site's atoms differ, the largest is given. An NQR line leaves out the hyperfine field of that order, which would split it.", "The remaining notes are on the crystal's structure and ground state.", "r²SCAN can give a metal moments that are too large, or that the real one lacks, and can choose the wrong order."], "caution": "Some of these results are doubtful; see the notes after them.", "values": {"sites": {"Ca": {"Vzz_1e21_V_per_m2": 2.77, "asymmetry": 0.02, "isotope": "43Ca", "quadrupole_coupling_size_MHz": 2.73, "highest_NQR_line_MHz": 0.585}, "Sc": {"Vzz_1e21_V_per_m2": 2.74, "asymmetry": 0.82, "isotope": "45Sc", "quadrupole_coupling_size_MHz": 14.6, "highest_NQR_line_MHz": 2.9}, "In": {"Vzz_1e21_V_per_m2": -16.2, "asymmetry": 0.33, "Vzz_axis": "at right angles to c", "isotope": "115In", "quadrupole_coupling_size_MHz": 302, "highest_NQR_line_MHz": 49.8}}}, "structure": {"cell": {"a": 8.831, "c": 3.23}, "sites": [["Ca", "2a", 0, 0, 0], ["Sc", "4g", 0.1199, 0.6199, 0], ["In", "4h", 0.3232, 0.8232, 0.5]], "relaxed_in": "r²SCAN", "starting_structure": "a calculated one from the Alexandria database"}, "ground_state": {"method": "r²SCAN", "program": "dft", "energy_above_hull_meV_per_atom": 98, "magnetic_order": "antiferromagnetic", "kind_of_order_is_decided_in_this_method": false}, "notes_on_the_results": {"notes": ["By Löwdin's projections, In's p orbital along the axis of Vzz holds 1.07 electrons, and the two across it 0.85 each on average. These counts move charge from anions to cations, so they compare only between sites with like neighbours, and to about 0.03 electron. In our tests such counts followed large changes of a gradient, but not always those of about 10%.", "At Ca and Sc, a coarser mesh of k-points may change the gradient by up to a quarter, or by 0.04 × 10²¹ V/m² where it is small.", "Where the asymmetry is near 1, Vzz's sign and axis say little.", "The remaining notes are on the crystal's structure and ground state.", "The magnetic order is undecided, since the lowest states are too close to rank with confidence."]}, "run_times": {"this_property": ["r²SCAN single point with electric field gradients, 2 runs (20 atoms, spin-polarised): 94 s (180 k-points) and 2.5 min (384 k-points) on 16 vCPUs (Intel Xeon).", "r²SCAN single point (20 atoms, 176 k-points, spin-polarised): 1.8 min on 16 vCPUs (Intel Xeon).", "Together these used 93 vCPU-minutes."]}}